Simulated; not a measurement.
{"formula": "Au6SnSb2", "space_group": "Fdd2", "property": "Mössbauer parameters", "of": {"nucleus": "119Sn"}, "method": {"name": "r²SCAN", "program": "dft", "known_error": "In our tests its isomer shifts missed 27 measured ones by 0.12 mm/s on average, and its splittings were typically a quarter off, and too large for tin(II)."}, "notes": ["The parameters are for atoms at rest. Velocities are for the γ ray of 23.87 keV. The splitting has the sign of eQVzz, for the excited level's tabulated quadrupole moment Q of −132 mb (Stone, IAEA, INDC(NDS)-0833, 2021).", "The isomer shift is against CaSnO₃ or SnO₂, from the density at the nucleus by a straight line that is fitted to the measured shifts of 27 sites. How well it ranks similar crystals hasn't been tested.", "Spin–orbit coupling is left out, which can move the gradients at and beside Au, Sn and Sb. In our tests it moved some heavy elements' by next to nothing, and Bi's in Bi₂Se₃ by over half."], "structure": {"cell": {"a": 12.511, "b": 17.987, "c": 7.014}, "sites": [["Au", "16b", 0.0312, 0.0933, 0], ["Au", "16b", 0.0688, 0.1616, 0.3569], ["Au", "16b", 0.1009, 0.0385, 0.6384], ["Sn", "8a", 0, 0, 0.3044], ["Sb", "16b", 0.0058, 0.3066, 0.2189]], "relaxed_in": "r²SCAN", "starting_structure": "a calculated one from the Alexandria database"}, "values": {"sites": {"Sn": {"isomer_shift_mm_per_s": 2.16, "quadrupole_splitting_mm_per_s": -1.77, "Vzz_1e21_V_per_m2": 20.4, "asymmetry": 0.56, "Vzz_axis": "at 85° to its shortest bond (to Au)"}}}, "ground_state": {"method": "r²SCAN", "program": "dft", "energy_above_hull_meV_per_atom": 69, "magnetic_order": "none"}, "notes_on_the_results": {"notes": ["By Löwdin's projections, Sn's valence shell holds 1.65 s and 2.81 p electrons, of which the p orbital along the axis of Vzz holds 0.76 electrons, and the two across it 1.02 each on average. These counts move charge from anions to cations, so they compare only between sites with like neighbours, and to about 0.03 electron. In our tests such counts followed large changes of a gradient, but not always those of about 10%. In a few test crystals an s electron was worth about +3.6 mm/s of shift, and a p electron −0.4."]}, "run_times": {"this_property": ["r²SCAN single point with electric field gradients, 2 runs (18 atoms): 30 s (500 k-points) and 45 s (240 k-points) on 16 vCPUs.", "r²SCAN single point (18 atoms, 240 k-points): 25 s on 16 vCPUs (AMD EPYC).", "Together these used 27 vCPU-minutes."]}}